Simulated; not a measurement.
{"material": "Ti₃Pt on CdTe(001)", "family": "metallic compounds on III–V and II–VI semiconductors", "design": {"semiconductor": "CdTe", "face": "(001)", "contact": "Ti3Pt"}, "name": "Ti₃Pt on CdTe(001)", "semiconductor": "CdTe", "semiconductor_face": "(001)", "contact": "Ti3Pt", "contact_structure": "relaxed from COD 1523943", "contact_space_group": "Pm-3n", "spin": "none, so any magnetic order is left out", "terminating_element": null, "segregated_element": null, "method": "Periodic cells of alternating semiconductor and contact, each with two interfaces and its own orientation of the contact, which takes the strain. The learned potential PET-MAD chose each cell's endings and arrangement. Our DFT code then relaxed all but the semiconductor's middle in r²SCAN (PAW, 480 eV). A barrier joins r²SCAN's Fermi level to the bulk's HSE06 band edges through the electrostatic potential in that middle, with spin–orbit coupling in the valence edge. It and the interface energy are means of the cell's two interfaces. The interface energy is against the bulk semiconductor and the strained contact, whose strain energy is the learned potential's, at the chemical potentials given, which are in the middle of any range that is left free, and against the pure element for any added atoms. That with no reservoir has each cell at the potentials that favour it least, of those that the two crystals allow. A relaxation has settled once its forces are under 0.12 eV/Å and the next step promises under 0.03 eV, or once they are under 0.35 eV/Å and two steps have gained under 0.03 eV.", "check_against_measurements": {"summary": "This method failed its comparison with measurements on such contacts. Against 47 published barriers of cleanly laid contacts on III–V crystals, nearly all pure metals and two on an antimony-covered face, it was 0.30 eV off (root mean square), and 0.19 eV too low on average. The difference between two contacts on one crystal was 0.22 eV off, which is worse than the 0.17 eV of predicting none, though the difference between two semiconductors under one metal did beat that. These compounds, the ordered alloys and interface energies are unchecked. So these values are this method's, and aren't known to be a real contact's.", "properties": {}}, "notes": ["with one cell, the barrier is that of the arrangement found, and another search could give a different one", "every interface is clean and at 0 K; the search lets the outer 3 to 4 Å of each crystal mix, which for a reactive metal can take up most or all of the contact, as that may be only 11 Å thick", "the search is short and can miss the lowest arrangement, and the barriers have no image lowering or band bending", "the k-mesh is shifted to leave out the zone's centre, so states at a band's very edge aren't sampled; a negative barrier means that the Fermi level lies in the band, and its size is rough", "VASP supplied the band edges' small steps from the k-mesh to the true extrema, and the spin–orbit shift", "the comparison with measurements above has no II–VI crystal; in a separate one, electron barriers on ZnS, ZnTe and CdTe were nearly 0.4 eV too low"], "caution": "Some of these results are doubtful; see the notes after them.", "electron_barrier_eV": 0.34, "hole_barrier_eV": 0.91, "hse06_band_gap_eV": 1.24, "interface_energy_J_per_m2": 0.44, "interface_energy_with_no_reservoir_J_per_m2": 0.92, "values_are": "means over the cells", "cells_without_a_result": 0, "barrier_standard_error_eV": 0.14, "barrier_standard_error_is": "from the 0.14 eV by which such a contact's cells usually scatter", "chemical_potentials_against_the_elements_eV": {"Cd": -0.57, "Te": -0.57, "Ti": -0.47, "Pt": -1.4}, "cells": [{"contact_face": "(100)", "contact_strains_percent": [3.3, 3.3], "area_angstrom2": 107.6, "formula": "Cd35Pt20Te43Ti64", "electron_barrier_eV": 0.34, "hole_barrier_eV": 0.91, "interface_energy_J_per_m2": 0.44, "k_mesh": [4, 4, 1], "largest_force_eV_per_angstrom": 0.113, "relaxation_settled": true, "thickest_mixed_layer_angstrom": 0.0, "contact_atoms": 84, "contact_atoms_over_3.6_angstrom_from_the_semiconductors": 52, "structure_from_the_learned_potential": {"lattice_angstrom": [[4.639, 9.278, 0.0], [-9.278, 4.639, 0.0], [-2.993, 1.915, 37.837]], "species": ["Ti", "Ti", "Ti", "Ti", "Pt", "Pt", "Ti", "Ti", "Ti", "Ti", "Pt", "Pt", "Ti", "Ti", "Ti", "Ti", "Ti", "Ti", "Ti", "Ti", "Te", "Te", "Te", "Te", "Te", "Te", "Cd", "Te", "Cd", "Cd", "Cd", "Cd", "Te", "Te", "Te", "Te", "Te", "Cd", "Cd", "Cd", "Cd", "Cd", "Te", "Te", "Te", "Te", "Te", "Cd", "Cd", "Cd", "Cd", "Cd", "Te", "Te", "Te", "Te", "Te", "Cd", "Cd", "Cd", "Cd", "Cd", "Te", "Te", "Te", "Te", "Te", "Cd", "Cd", "Cd", "Cd", "Cd", "Te", "Te", "Te", "Te", "Te", "Cd", "Cd", "Cd", "Cd", "Cd", "Te", "Te", "Te", "Te", "Te", "Cd", "Cd", "Cd", "Cd", "Cd", "Te", "Te", "Te", "Te", "Te", "Te", "Ti", "Ti", "Ti", "Ti", "Ti", "Ti", "Ti", "Ti", "Ti", "Ti", "Ti", "Pt", "Pt", "Ti", "Pt", "Pt", "Ti", "Ti", "Ti", "Ti", "Ti", "Ti", "Ti", "Ti", "Pt", "Pt", "Pt", "Pt", "Ti", "Ti", "Ti", "Ti", "Ti", "Ti", "Ti", "Ti", "Ti", "Ti", "Ti", "Ti", "Pt", "Pt", "Pt", "Pt", "Ti", "Ti", "Ti", "Ti", "Ti", "Ti", "Ti", "Ti", "Ti", "Ti", "Ti", "Ti", "Pt", "Pt", "Pt", "Pt", "Ti", "Ti", "Ti", "Ti"], "cartesian_positions_angstrom": [[1.837, 8.569, -15.457], [-5.13, 6.23, -15.413], [-2.8, 10.87, -15.419], [-0.447, 3.892, -15.395], [-1.706, 1.625, -14.475], [-4.027, 8.59, -14.435], [-5.694, 10.945, -14.474], [0.069, 10.851, -14.449], [-3.339, 3.937, -14.434], [-6.878, 8.523, -14.393], [-6.222, 3.884, -14.405], [0.648, 6.268, -14.286], [-4.498, 13.205, -13.992], [-1.082, 8.547, -14.081], [-2.228, 6.232, -14.057], [-7.984, 6.206, -13.879], [1.889, 8.646, -12.98], [-5.083, 6.189, -12.854], [-2.756, 10.864, -12.848], [-0.365, 3.949, -12.827], [-0.899, 1.276, -11.95], [-3.115, 8.131, -11.93], [-5.46, 11.506, -11.844], [-0.162, 10.091, -11.825], [-2.929, 4.522, -11.806], [-7.027, 7.964, -11.717], [-0.079, 6.748, -11.63], [-6.872, 4.202, -11.73], [-0.063, 4.427, -9.888], [-4.9, 9.323, -9.753], [-8.97, 4.567, -9.584], [-4.754, 4.604, -9.493], [-0.003, 6.979, -8.485], [-4.644, 7.018, -8.119], [-0.017, 2.284, -8.065], [0.003, 11.42, -8.302], [-4.598, 11.546, -8.008], [2.15, 6.964, -6.592], [-2.469, 2.33, -6.533], [-2.149, 6.954, -6.596], [-2.127, 11.596, -6.509], [-6.963, 6.966, -6.468], [2.32, 9.278, -4.92], [-2.32, 4.639, -4.92], [-2.32, 9.278, -4.92], [-6.959, 4.639, -4.92], [-6.959, 9.278, -4.92], [-4.639, 9.278, -3.28], [0.0, 0.0, -3.28], [0.0, 4.639, -3.28], [0.0, 9.278, -3.28], [-4.639, 4.639, -3.28], [-4.639, 11.598, -1.64], [0.0, 2.32, -1.64], [0.0, 6.959, -1.64], [0.0, 11.598, -1.64], [-4.639, 6.959, -1.64], [-2.32, 6.959, 0.0], [-2.32, 11.598, 0.0], [-6.959, 6.959, 0.0], [2.32, 6.959, 0.0], [-2.32, 2.32, 0.0], [-2.32, 9.278, 1.64], [-6.959, 4.639, 1.64], [-6.959, 9.278, 1.64], [2.32, 9.278, 1.64], [-2.32, 4.639, 1.64], [0.0, 4.639, 3.28], [0.0, 9.278, 3.28], [-4.639, 4.639, 3.28], [-4.639, 9.278, 3.28], [0.0, 0.0, 3.28], [0.0, 6.959, 4.92], [0.0, 11.598, 4.92], [-4.639, 6.959, 4.92], [-4.639, 11.598, 4.92], [0.0, 2.32, 4.92], [-6.933, 6.992, 6.533], [2.3, 6.792, 6.495], [-2.32, 2.528, 6.584], [-2.289, 6.944, 6.572], [-2.307, 11.528, 6.54], [1.993, 4.591, 8.2], [-2.098, 9.271, 8.18], [-2.48, 4.732, 8.308], [1.942, 9.251, 8.091], [-6.722, 4.613, 8.286], [-4.681, 9.15, 8.964], [-4.726, 13.977, 8.8], [-1.107, 4.717, 10.746], [1.205, 9.248, 10.844], [-6.48, 4.487, 11.231], [-3.652, 11.376, 11.383], [-5.593, 7.326, 11.388], [-0.462, 1.593, 11.366], [-3.83, 3.029, 11.39], [1.676, 6.205, 11.485], [-1.612, 7.807, 11.499], [1.258, 3.566, 12.524], [-3.501, 5.84, 12.531], [-1.212, 10.484, 12.537], [3.529, 8.149, 12.57], [-0.576, 5.831, 13.535], [-1.699, 3.526, 13.515], [0.601, 8.161, 13.564], [1.739, 10.458, 13.554], [-2.909, 12.785, 13.906], [-6.376, 5.866, 13.909], [-4.054, 10.493, 14.007], [-4.725, 3.572, 13.884], [0.073, 1.148, 13.945], [-5.206, 8.145, 14.024], [-2.405, 8.203, 14.003], [2.422, 5.797, 14.009], [-3.42, 5.809, 14.998], [1.119, 3.539, 15.009], [-1.118, 10.447, 14.997], [3.444, 8.178, 15.026], [-8.134, 5.273, 16.311], [-3.458, 2.926, 16.115], [-5.827, 9.914, 16.373], [-1.122, 7.556, 16.205], [-3.472, 11.644, 16.307], [1.162, 9.318, 16.15], [-5.799, 6.99, 16.308], [-1.154, 4.677, 16.142], [-1.184, 1.804, 16.153], [-5.771, 4.087, 16.298], [1.125, 6.43, 16.214], [-3.44, 8.722, 16.377], [3.481, 8.176, 17.46], [-1.148, 10.496, 17.438], [1.153, 3.505, 17.459], [-3.492, 5.818, 17.448], [-2.903, 12.792, 18.713], [1.744, 10.509, 18.64], [-5.213, 8.164, 18.746], [-0.6, 5.824, 18.683], [-0.028, 1.216, 18.685], [-4.603, 3.504, 18.676], [2.309, 5.845, 18.712], [-2.303, 8.15, 18.716], [-6.378, 5.851, 18.716], [-1.749, 3.513, 18.643], [-4.053, 10.471, 18.751], [0.576, 8.18, 18.678], [3.455, 8.169, 19.941], [-1.145, 10.458, 19.942], [1.14, 3.523, 19.95], [-3.464, 5.842, 19.944], [-8.168, 5.285, 21.078], [-3.406, 2.922, 21.187], [-5.763, 9.872, 21.192], [-1.217, 7.587, 21.113], [-3.493, 11.616, 21.148], [1.185, 9.355, 21.128], [-5.784, 7.014, 21.16], [-1.169, 4.649, 21.165], [-1.197, 1.804, 21.204], [-5.751, 4.088, 21.047], [1.172, 6.401, 21.079], [-3.5, 8.724, 21.238]]}, "structure_relaxed_in_r2scan": {"lattice_angstrom": [[4.639, 9.278, 0.0], [-9.278, 4.639, 0.0], [-2.972, 1.904, 37.813]], "species": ["Ti", "Ti", "Ti", "Ti", "Pt", "Pt", "Ti", "Ti", "Ti", "Ti", "Pt", "Pt", "Ti", "Ti", "Ti", "Ti", "Ti", "Ti", "Ti", "Ti", "Te", "Te", "Te", "Te", "Te", "Te", "Cd", "Te", "Cd", "Cd", "Cd", "Cd", "Te", "Te", "Te", "Te", "Te", "Cd", "Cd", "Cd", "Cd", "Cd", "Te", "Te", "Te", "Te", "Te", "Cd", "Cd", "Cd", "Cd", "Cd", "Te", "Te", "Te", "Te", "Te", "Cd", "Cd", "Cd", "Cd", "Cd", "Te", "Te", "Te", "Te", "Te", "Cd", "Cd", "Cd", "Cd", "Cd", "Te", "Te", "Te", "Te", "Te", "Cd", "Cd", "Cd", "Cd", "Cd", "Te", "Te", "Te", "Te", "Te", "Cd", "Cd", "Cd", "Cd", "Cd", "Te", "Te", "Te", "Te", "Te", "Te", "Ti", "Ti", "Ti", "Ti", "Ti", "Ti", "Ti", "Ti", "Ti", "Ti", "Ti", "Pt", "Pt", "Ti", "Pt", "Pt", "Ti", "Ti", "Ti", "Ti", "Ti", "Ti", "Ti", "Ti", "Pt", "Pt", "Pt", "Pt", "Ti", "Ti", "Ti", "Ti", "Ti", "Ti", "Ti", "Ti", "Ti", "Ti", "Ti", "Ti", "Pt", "Pt", "Pt", "Pt", "Ti", "Ti", "Ti", "Ti", "Ti", "Ti", "Ti", "Ti", "Ti", "Ti", "Ti", "Ti", "Pt", "Pt", "Pt", "Pt", "Ti", "Ti", "Ti", "Ti"], "cartesian_positions_angstrom": [[1.82, 8.591, -15.472], [-5.127, 6.239, -15.396], [-2.826, 10.876, -15.405], [-0.469, 3.91, -15.411], [-1.746, 1.634, -14.509], [-4.047, 8.611, -14.425], [-5.714, 10.949, -14.481], [0.054, 10.857, -14.463], [-3.352, 3.936, -14.427], [-6.868, 8.533, -14.379], [-6.218, 3.888, -14.373], [0.664, 6.243, -14.292], [-4.511, 13.237, -14.073], [-1.068, 8.538, -14.13], [-2.234, 6.231, -14.124], [-8.012, 6.234, -14.015], [1.892, 8.661, -13.007], [-5.084, 6.187, -12.872], [-2.791, 10.848, -12.874], [-0.325, 4.009, -12.854], [-0.851, 1.283, -12.024], [-3.087, 8.122, -11.943], [-5.487, 11.526, -11.856], [-0.152, 10.102, -11.835], [-2.889, 4.526, -11.81], [-7.007, 7.943, -11.718], [-0.153, 6.786, -11.655], [-6.863, 4.157, -11.686], [-0.067, 4.432, -9.914], [-4.908, 9.332, -9.8], [-8.979, 4.558, -9.601], [-4.748, 4.586, -9.524], [0.0, 6.958, -8.452], [-4.641, 7.012, -8.15], [-0.014, 2.276, -8.076], [0.014, 11.404, -8.292], [-4.598, 11.532, -8.013], [2.162, 6.965, -6.598], [-2.455, 2.33, -6.54], [-2.166, 6.956, -6.606], [-2.131, 11.598, -6.521], [-6.95, 6.965, -6.496], [2.32, 9.278, -4.92], [-2.32, 4.639, -4.92], [-2.32, 9.278, -4.92], [-6.959, 4.639, -4.92], [-6.959, 9.278, -4.92], [-4.639, 9.278, -3.28], [0.0, 0.0, -3.28], [0.0, 4.639, -3.28], [0.0, 9.278, -3.28], [-4.639, 4.639, -3.28], [-4.639, 11.598, -1.64], [0.0, 2.32, -1.64], [0.0, 6.959, -1.64], [0.0, 11.598, -1.64], [-4.639, 6.959, -1.64], [-2.32, 6.959, 0.0], [-2.32, 11.598, 0.0], [-6.959, 6.959, 0.0], [2.32, 6.959, 0.0], [-2.32, 2.32, 0.0], [-2.32, 9.278, 1.64], [-6.959, 4.639, 1.64], [-6.959, 9.278, 1.64], [2.32, 9.278, 1.64], [-2.32, 4.639, 1.64], [0.0, 4.639, 3.28], [0.0, 9.278, 3.28], [-4.639, 4.639, 3.28], [-4.639, 9.278, 3.28], [0.0, 0.0, 3.28], [0.0, 6.959, 4.92], [0.0, 11.598, 4.92], [-4.639, 6.959, 4.92], [-4.639, 11.598, 4.92], [0.0, 2.32, 4.92], [-6.937, 6.968, 6.546], [2.299, 6.804, 6.509], [-2.32, 2.501, 6.619], [-2.288, 6.934, 6.593], [-2.311, 11.549, 6.546], [2.003, 4.585, 8.186], [-2.084, 9.283, 8.166], [-2.458, 4.724, 8.32], [1.973, 9.234, 8.133], [-6.683, 4.603, 8.28], [-4.67, 9.17, 8.936], [-4.684, 13.893, 8.839], [-1.126, 4.701, 10.825], [1.197, 9.263, 10.916], [-6.439, 4.449, 11.299], [-3.667, 11.365, 11.361], [-5.614, 7.323, 11.379], [-0.454, 1.551, 11.366], [-3.802, 3.018, 11.433], [1.649, 6.2, 11.508], [-1.602, 7.802, 11.528], [1.21, 3.576, 12.541], [-3.497, 5.855, 12.569], [-1.204, 10.461, 12.563], [3.495, 8.162, 12.577], [-0.59, 5.834, 13.642], [-1.729, 3.541, 13.629], [0.584, 8.17, 13.662], [1.711, 10.463, 13.662], [-2.922, 12.783, 13.937], [-6.386, 5.877, 13.94], [-4.069, 10.485, 14.009], [-4.742, 3.579, 13.906], [0.071, 1.166, 13.946], [-5.215, 8.164, 14.02], [-2.416, 8.205, 14.021], [2.419, 5.808, 14.015], [-3.459, 5.832, 14.995], [1.132, 3.547, 14.996], [-1.156, 10.471, 14.988], [3.456, 8.186, 15.009], [-8.116, 5.266, 16.311], [-3.481, 2.943, 16.139], [-5.803, 9.913, 16.361], [-1.128, 7.571, 16.237], [-3.478, 11.65, 16.32], [1.158, 9.334, 16.187], [-5.804, 6.999, 16.319], [-1.167, 4.678, 16.172], [-1.172, 1.805, 16.145], [-5.809, 4.107, 16.297], [1.126, 6.444, 16.233], [-3.476, 8.744, 16.364], [3.485, 8.191, 17.464], [-1.147, 10.506, 17.453], [1.152, 3.508, 17.456], [-3.492, 5.822, 17.445], [-2.913, 12.812, 18.726], [1.752, 10.517, 18.607], [-5.214, 8.167, 18.737], [-0.597, 5.825, 18.658], [-0.015, 1.215, 18.67], [-4.63, 3.519, 18.675], [2.306, 5.846, 18.7], [-2.306, 8.156, 18.706], [-6.394, 5.852, 18.724], [-1.752, 3.51, 18.613], [-4.066, 10.469, 18.741], [0.577, 8.176, 18.672], [3.447, 8.168, 19.942], [-1.148, 10.459, 19.925], [1.137, 3.535, 19.944], [-3.458, 5.842, 19.921], [-8.161, 5.286, 21.096], [-3.401, 2.936, 21.13], [-5.773, 9.87, 21.149], [-1.186, 7.561, 21.099], [-3.497, 11.62, 21.11], [1.179, 9.346, 21.09], [-5.781, 7.012, 21.132], [-1.162, 4.657, 21.129], [-1.187, 1.805, 21.144], [-5.786, 4.124, 21.04], [1.14, 6.396, 21.084], [-3.501, 8.726, 21.185]]}}], "notes_on_the_results": {"notes": ["in cell 1 the two interfaces together are rich in the semiconductor's anions, as the search could choose among a face's endings and add atoms; a real contact with fewer to draw on could have another barrier", "the search could add or remove atoms at the chemical potentials given, as if from a reservoir, and the interface energy includes what that gained; had the two crystals been their only source, with pure elements left over, the same cells would give 0.92 J/m², or less if those elements reacted in turn", "the calculated gap is 0.2 to 0.4 eV narrower than the measured one"]}, "run_times": ["structure search with the learned potential PET-MAD (162 atoms): 526 s on 16 vCPUs (Intel Xeon).", "r²SCAN relaxation in our DFT code (162 atoms): 254 s on 60 vCPUs (AMD EPYC).", "r²SCAN single point in our DFT code (162 atoms): 782 s on 60 vCPUs (AMD EPYC)."]}